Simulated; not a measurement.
{"formula": "La8CoIrPd2", "space_group": "P2/m", "property": "Bader charges", "method": {"name": "r²SCAN, with Bader's analysis of the density", "program": "our DFT code", "known_error": "In our tests on over 100 crystals, our DFT code's and VASP's mean charges of an element differed by 0.01 e in the median, and by about 0.3 e at most, in perchlorates, where our DFT code's match a calculation with all the electrons."}, "notes": ["Sites are numbered by element in the order of the structure's list, and are given only where an element's atoms differ by 0.05 e or more.", "A Bader charge is not an oxidation state: in a salt it's usually smaller, and in an alloy it also counts how the atoms share the space.", "Our own script averages the atoms' charges, and gives any maximum of the density on a bond between two like atoms of a non-metal or metalloid to those atoms.", "Electrons between the atoms, as in an electride, count as an atom's unless the density has a maximum there.", "The values leave out spin–orbit coupling.", "The remaining notes are on the crystal's structure and ground state.", "r²SCAN puts the magnetic metals Cr, Fe and Co too low in energy beside many of their compounds, so one that has been made can seem unstable, most of all where that element is among its competing phases."], "structure": {"cell": {"a": 6.177, "b": 8.8, "c": 7.032, "beta": 94.89}, "sites": [["La", "2m", 0.3947, 0, 0.2383], ["La", "2n", 0.4037, 0.5, 0.2405], ["La", "4o", 0.1068, 0.2411, 0.7736], ["Co", "1a", 0, 0, 0], ["Ir", "1b", 0, 0.5, 0], ["Pd", "2l", 0.5, 0.2497, 0.5]], "relaxed_in": "r²SCAN", "starting_structure": "a calculated one from the Alexandria database"}, "values": {"mean_charges_e": {"La": 1.03, "Co": -1.88, "Ir": -2.35, "Pd": -1.99}, "charges_of_unlike_sites_e": {"La1": 0.95, "La2": 1.09, "La3": 1.03}, "mean_basin_volumes_Å3": {"La": 29.7, "Co": 28.6, "Ir": 38.1, "Pd": 38.2}}, "ground_state": {"method": "r²SCAN", "program": "our DFT code", "energy_above_hull_meV_per_atom": 80, "magnetic_order": "none"}, "run_times": {"this_property": ["Our DFT code, r²SCAN single point with Bader charges (12 atoms, 224 k-points): 41 s on 16 vCPUs (Intel Xeon)."]}}